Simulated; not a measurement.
{"formula": "La2AuAs", "space_group": "Cmcm", "property": "Bader charges", "method": {"name": "r²SCAN+rVV10, with Bader's analysis of the density", "program": "our DFT code", "known_error": "In our tests on over 100 crystals, our DFT code's and VASP's mean charges of an element differed by 0.01 e in the median, and by about 0.3 e at most, in perchlorates, where our DFT code's match a calculation with all the electrons."}, "notes": ["Sites are numbered by element in the order of the structure's list, and are given only where an element's atoms differ by 0.05 e or more.", "A Bader charge is not an oxidation state: in a salt it's usually smaller, and in an alloy it also counts how the atoms share the space.", "Our own script averages the atoms' charges, and gives any maximum of the density on a bond between two like atoms of a non-metal or metalloid to those atoms.", "Electrons between the atoms, as in an electride, count as an atom's unless the density has a maximum there.", "The values leave out spin–orbit coupling."], "values": {"mean_charges_e": {"La": 1.57, "Au": -1.4, "As": -1.73}, "charges_of_unlike_sites_e": {"La1": 1.52, "La2": 1.61}, "mean_basin_volumes_Å3": {"La": 23.6, "Au": 32.3, "As": 34.8}}, "structure": {"cell": {"a": 4.188, "b": 24.567, "c": 4.444}, "sites": [["La", "4c", 0, 0.0668, 0.25], ["La", "4c", 0, 0.3119, 0.25], ["Au", "4c", 0, 0.4584, 0.25], ["As", "4c", 0, 0.1881, 0.25]], "relaxed_in": "r²SCAN+rVV10", "starting_structure": "a calculated one from the Alexandria database"}, "ground_state": {"method": "r²SCAN+rVV10", "program": "our DFT code", "energy_above_hull_meV_per_atom": 44, "magnetic_order": "none"}, "run_times": {"this_property": ["Our DFT code, r²SCAN+rVV10 single point with Bader charges (8 atoms, 495 k-points): 17 s on 16 vCPUs (AMD EPYC)."]}}